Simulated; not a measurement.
{"formula": "TaMnGa", "space_group": "Imma", "property": "relaxed structure and formation energy", "method": {"name": "r²SCAN", "program": "dft", "known_error": "On magnetic metals in our tests, it missed measured formation enthalpies by 0.08 eV per atom and volumes by 2% on average. Its competing phases and elements may have used any of our builds. Put on one zero, their energies agreed within 0.13 meV per atom in nine of ten, but about one magnetic run in fifty ended in another state."}, "notes": ["A learned potential took the relaxation's first steps, and DFT finished it. No distortion of lower symmetry was looked for, except any that an order of spins or orbitals brings, so the crystal may be unstable against one.", "The values with spin–orbit coupling rest on a further run, with no atom moved and the spins started along c. All the others leave it out.", "The hull is built from a list of measured and predicted phases of these elements, in the same method. Most of those were relaxed by a learned potential and then loosely by DFT, which in a few left the potential's cell as it was.", "In our tests the cohesive energies of 22 transition metals missed by 0.4 eV per atom on average, and a compound carries its elements' errors in proportion.", "The states at the Fermi level are averaged over about 0.1 eV.", "The formation energy is relative to bcc Ta, antiferromagnetic δ-Mn (lower in r²SCAN than its usual form) and α-Ga.", "Our list of phases has no other structure of this formula, so none was compared.", "r²SCAN can give a metal moments that are too large, or that the real one lacks, and can choose the wrong order.", "r²SCAN's large moments on Mn made several metals' volumes over 5% too large in our tests."], "structure": {"cell": {"a": 4.925, "b": 5.103, "c": 7.098}, "sites": [["Ta", "4e", 0, 0.25, 0.6299], ["Mn", "4c", 0.25, 0.25, 0.25], ["Ga", "4a", 0, 0, 0]], "relaxed_in": "r²SCAN", "before_relaxation": {"source": "a calculated one from the Alexandria database", "space_group": "Imma", "cell": {"a": 4.977, "b": 5.016, "c": 6.954}, "sites": [["Ta", "4e", 0, 0.25, 0.6217], ["Mn", "4c", 0.25, 0.25, 0.25], ["Ga", "4a", 0, 0, 0]]}}, "values": {"formation_energy_eV_per_atom": -0.262, "energy_above_hull_meV_per_atom": 17, "cohesive_energy_eV_per_atom": 4.94, "band_gap_eV": 0.0, "states_at_fermi_level_per_eV_per_atom": 0.31, "unenhanced_sommerfeld_coefficient_mJ_per_K2_per_mol_of_atoms": 0.72, "density_g_per_cm3": 11.38, "volume_Å3_per_atom": 14.86, "magnetic_order": "antiferromagnetic", "kind_of_order_is_decided_in_this_method": true, "net_moment_μB_per_formula_unit": 0.0, "formation_energy_with_spin_orbit_eV_per_atom": -0.264, "band_gap_with_spin_orbit_eV": 0.0, "states_at_fermi_level_with_spin_orbit_per_eV_per_atom": 0.31, "dimensions_of_bonding": 3, "is_polar": false, "nearest_neighbours_Å": {"Mn–Mn": 2.46, "Mn–Ga": 2.51, "Ta–Ga": 2.92}, "neighbours": {"Ta": "6 Ga at 2.92 Å, 6 Mn at 2.96 Å and 4 Ta (2 at 2.99 and 2 at 3.15 Å)", "Mn": "2 Mn at 2.46 Å, 4 Ga at 2.51 Å and 6 Ta at 2.96 Å [icosahedron]", "Ga": "4 Mn at 2.51 Å, 2 Ga at 2.55 Å and 6 Ta at 2.92 Å [icosahedron]"}, "lowest_mixture_of_other_formulas": [{"formula": "Ta3Ga2", "space_group": "P4/mbm", "share_of_atoms": 0.556, "formation_energy_eV_per_atom": -0.364, "structure_is_from": "the Materials Project"}, {"formula": "Mn3Ga", "space_group": "I4/mmm", "share_of_atoms": 0.444, "formation_energy_eV_per_atom": -0.172, "structure_is_from": "the Materials Project"}], "energy_above_that_mixture_meV_per_atom": 17}, "run_times": {"relaxation_and_ground_state": ["The learned potential PET-OMat, first guess at the structure, which DFT may not use (6 atoms): 9 s on 4 vCPUs (AMD EPYC).", "r²SCAN single point, 11 runs (6 atoms): from 9 s (5×5×5 k-mesh, spin-polarised) to 24 s (10×10×10 k-mesh, spin-polarised) on 4 vCPUs, summing to 2.7 min.", "r²SCAN single point, 20 runs (spin-polarised): from 6 s (12 atoms, 256 k-points, light settings) to 34 s (12 atoms, 500 k-points) on 16 vCPUs (AMD EPYC), summing to 4.3 min.", "r²SCAN relaxation, 6 runs (spin-polarised, 6 steps): from 10 s (6 atoms, 432 k-points) to 38 s (12 atoms, 216 k-points) on 16 vCPUs (AMD EPYC), summing to 2.1 min.", "r²SCAN single point with band energies (12 atoms, 490 k-points, bands at 236 k-points, spin-polarised): 25 s on 16 vCPUs (AMD EPYC).", "r²SCAN single point with density of states (12 atoms, 96 k-points, 768-point k-mesh for the density of states, spin-polarised): 17 s on 16 vCPUs (AMD EPYC).", "r²SCAN+SOC single point with density of states (12 atoms, 96 k-points, 768-point k-mesh for the density of states): 56 s on 16 vCPUs (AMD EPYC).", "Together these used 2.3 vCPU-hours."]}}